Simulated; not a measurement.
{"film": "amorphous In–Ga oxide (In:Ga = 1:1)", "defect": "an oxygen vacancy", "method": "Plane-wave PAW DFT in VASP 6.6.1, with the potentials In_d, Ga_d_GW, Zn, O and H, at 450 eV, in a periodic amorphous cell of about 72 metal atoms, made self-consistent at the one k-point (¼, ¼, ¼). Each run begins with a rough one in PBEsol, which in a charged cell gives a BRMIX warning, as it starts from neutral atoms. Every run is a single point at a structure that r²SCAN relaxed in our DFT code, in a cell that a learned potential had quenched. A defect's structure is a minimum from a search about one site. It needn't be the lowest there, nor its charge the stable one. The cell has one defect for about 100 O, and a uniform background cancels any charge. Its O are matched to the perfect film's by the least movement, which also names any vacant site, and a distance from the defect is from the nearest of that site and its H. r²SCAN and LAK are meta-GGAs, and HSE06 is a screened hybrid. A shift is a core electron's binding energy, as XPS sees it, less its element's mean in the perfect cell. An initial-state shift has no hole, and is that of the depth of r²SCAN's 1s level, for the metals too. A shift with the hole comes from the cost in total energy of taking an electron from one atom's O 1s, In 3d, Ga 2p or Zn 2p shell and out of the cell, while the valence electrons relax, without spin, and the atoms and the other core electrons are held. That cost less the 1s level's depth is set against its mean over eight O, or two atoms of that metal, drawn at random from the perfect cell, and the difference is added to the initial-state shift. A defect's cell is aligned with the perfect one on the levels of the half of the atoms that lie furthest from the defect. The atoms described are any hydroxyl's O, the nearest metal to any H on metal and, where electrons are trapped, the nearby metal or pair of metals whose spheres gain most s electrons in r²SCAN. Beside an H, those must also match the metals that hold the electrons in our DFT code. If that leaves no O or no metal, the most changed one is added, which is that within 4 Å whose 1s level the defect moves most, up or down. In, Ga and Zn count as bonded to O within 2.65, 2.35 and 2.5 Å, and to H within 2.45, 2.2 and 2.25, and H to O within 1.3.", "film's_making": "The film is modelled by 8 cubic, periodic and stoichiometric cells of 180 atoms, with no surface and no hydrogen of their own. A learned potential cooled each from a melt, at 10 K/ps from 1,900 to 700 K, at no pressure. r²SCAN relaxed the cells to zero pressure, though a cube keeps a shear stress of about 1 GPa, and aged them: it put a vacancy (neutral, and +2) or a proton at each O, or a hydride beside each metal atom, relaxed, undid that and relaxed again, and kept any form that was over 0.04 eV lower with no O–O or metal–metal bond. A wider search can still find lower ones. A sputtered or ALD film isn't made so, and its structure may differ.", "known_errors": "An initial-state shift can have the wrong sign beside a defect: in our first 450 or so defects, r²SCAN's hole added 0.4 to 1.0 eV at a hydroxyl, and took 0.3 to 1.0 eV from a metal with trapped electrons, 0.2 ± 0.1 from a hydride's metal and 0.1 ± 0.2 from an O beside a vacancy. Beside a charged defect that was alone, with no free carriers, the shifts would be roughly 0.2 eV higher for each positive charge and lower for each negative one, which can be 100% of them, and that isn't added. The few drawn atoms leave the zero of the shifts with a hole unsure by about 0.04 eV, or 8% of a shift of 0.5 eV. In five defects' cells, a cutoff of 600 eV or four k-points moved r²SCAN's shifts by at most 0.01 eV, or 2% of their mean size. Between gases, such shifts were within about 5% of those of PySCF with all electrons, though each metal had only two or three gases. No larger cell was tried, and no second code has repeated a film.", "lab_check": "Against hydroxyls' measured O 1s shifts in eight crystalline hydroxides and oxyhydroxides, r²SCAN's were 14% (0.16 eV) off on average, mostly too small, which passes our bar of 25%. LAK's and HSE06's were 12% off. In amorphous InGaZnO₄, ZnGa₂O₄ and ZnAl₂O₄, seven separations of O 1s from a metal's line, less the same in that metal's own oxide, were 92% (0.23 eV) off in r²SCAN, which misses that bar, though the sources themselves scatter by 0.1 to 0.3 eV. The shifts of metal–metal bonds in GaSe and InSe had the right sign and were 33% too small, but are too few for a test. No shift at a vacancy or a hydride was checked.", "series": "XPS shifts: oxygen vacancies in amorphous In–Ga oxide (In:Ga = 1:1)", "cell": {"name": "cell 8, site 135", "atoms_with_no_defect": "In36 Ga36 O108", "side_Å": 13.16, "film's_density_g/cm³": 6.02}, "charge": "+2", "metals_about_the_vacant_site_in_the_perfect_film": "InGa2", "atoms_within_4_Å_of_the_defect_or_described_below,_by_their_numbers_in_this_cell,_xyz_in_Å": "the vacant site: 0.00 0.00 0.00; O 81: -0.75 -0.73 1.09; Ga 50: 0.66 0.27 1.70; In 11: -1.71 -0.43 -0.78; O 145: 2.01 0.12 0.41; O 167: -0.58 -1.45 -2.23; O 118: -0.28 1.81 2.22; O 143: -2.63 1.18 0.15; Ga 63: 2.58 -1.12 -0.83; Ga 60: -0.97 -2.62 1.56; O 85: 0.88 -2.79 1.53; O 120: -2.42 -2.37 -0.10; O 124: 2.53 0.02 -2.28; O 127: 1.78 -2.68 -1.33; O 166: -1.21 1.41 -3.06; O 157: 1.68 -0.15 3.19; In 13: -2.38 1.91 2.11; O 99: 0.32 3.80 0.21; In 15: 3.50 1.66 0.45; Ga 59: 0.70 3.35 1.96; O 100: -3.26 -0.23 -2.26; Ga 37: 0.55 -2.89 -2.68", "atoms": [{"line": "O 1s of atom 157", "is": "the most changed O within 4 Å", "neighbours_(and_how_many_O_each_metal_has)": "Ga at 1.84 Å (4 O), Ga at 1.86 Å (4 O), In at 2.16 Å (5 O)", "from_the_defect_Å": 3.61, "in_the_perfect_film": "Ga at 1.89 Å (5 O), Ga at 1.89 Å (5 O), In at 2.17 Å (6 O)", "moved_from_there_Å": 0.47, "initial-state_shift_in_r²SCAN_eV": 0.45, "of_which_the_change_from_the_perfect_film_eV": 0.71, "shift_with_the_hole_eV": {"r²SCAN": 0.57, "LAK": 0.58, "HSE06": 0.57}}, {"line": "In 3d of atom 11", "is": "the most changed metal within 4 Å", "neighbours": "O at 2.08, 2.10, 2.12, 2.16 and 2.17 Å; nearest metal Ga at 3.26 Å", "from_the_defect_Å": 1.92, "in_the_perfect_film": "O at 2.05, 2.09, 2.11, 2.15 and 2.16 Å; nearest metal Ga at 3.17 Å", "moved_from_there_Å": 0.21, "initial-state_shift_in_r²SCAN_eV": 0.04, "of_which_the_change_from_the_perfect_film_eV": 0.46, "shift_with_the_hole_eV": {"r²SCAN": 0.11, "LAK": 0.07, "HSE06": 0.14}}], "other_atoms_within_4_Å": {"columns": "the atom (and its neighbours), its distance from the defect in Å, its initial-state shift in r²SCAN, and the change in that from the perfect film, in eV", "rows": ["O 81 (InGa2, was Ga3) 1.51 -0.17 -0.13", "Ga 50 (4 O, was 5 O) 1.84 0.09 0.05", "O 145 (InGa2) 2.06 0.21 0.62", "O 167 (In2Ga) 2.72 -0.06 0.14", "O 118 (InGa2) 2.88 0.31 0.15", "O 143 (In2Ga) 2.89 -0.29 0.18", "Ga 63 (4 O) 2.93 -0.09 -0.01", "Ga 60 (5 O, was 4 O) 3.20 -0.06 -0.03", "O 85 (In2Ga) 3.30 -0.33 -0.45", "O 120 (In2Ga2, was In2Ga) 3.39 0.57 0.57", "O 124 (In2Ga) 3.40 -0.12 -0.18", "O 127 (InGa2, was In2Ga2) 3.49 -0.02 -0.59", "O 166 (InGa2) 3.58 0.44 0.01", "In 13 (5 O) 3.71 0.02 0.21", "O 99 (InGa2) 3.82 0.09 -0.21", "In 15 (6 O, was 5 O) 3.91 0.09 -0.32", "Ga 59 (4 O) 3.95 -0.18 -0.42", "O 100 (In2Ga) 3.97 -0.26 0.03", "Ga 37 (5 O) 3.98 0.05 -0.09"]}, "initial-state_shifts_in_r²SCAN_of_the_cell's_107_O": {"mean_change_from_the_perfect_film_of_the_13_within_4_Å_eV": 0.07, "greatest_eV": {"here": 1.01, "at_the_same_sites_in_the_perfect_film": 0.91}, "number_over_+0.8_eV": {"here": 4, "at_the_same_sites_in_the_perfect_film": 3}}, "rough_addition_to_the_shifts_beside_the_defect_if_it_were_alone,_with_no_background_or_free_carriers,_as_a_point_charge_in_the_film's_calculated_static_permittivity_eV": 0.4, "mean_seconds_for_one_hole_on_16_vCPUs,_with_the_last_two_starting_from_r²SCAN's_orbitals": {"the start in PBEsol": 302, "r²SCAN": 450, "LAK": 621, "HSE06": 3131}, "run_times": ["r²SCAN ground state, with core levels and field gradients, in VASP, 2 runs (179 to 180 atoms): 702 to 865 s each on 16 vCPUs (AMD EPYC).", "single points with a core hole in r²SCAN, then LAK, then HSE06, in VASP, 2 runs (179 atoms): 4,234 to 4,781 s each on 16 vCPUs (AMD EPYC).", "LAK ground state, with core levels and field gradients, in VASP (179 atoms): 922 s on 16 vCPUs (Intel Xeon).", "HSE06 ground state, with core levels and field gradients, in VASP (179 atoms): 2,155 s on 16 vCPUs (Intel Xeon)."]}